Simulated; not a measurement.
{"formula": "C8H2Cu2N12O", "space_group": "C2/c", "property": "relaxed structure and formation energy", "method": {"name": "r²SCAN+rVV10", "program": "dft", "known_error": "On molecular and organic crystals with hydrogen in our tests, none with a Hubbard U, it put 14 formation energies 0.1 eV per atom below their measured enthalpies, and made volumes 5% too small, on average. Its competing phases and elements may have used any of our builds. Put on one zero, their energies agreed within 0.13 meV per atom in nine of ten, but about one magnetic run in fifty ended in another state."}, "notes": ["The hull is built from a list of measured and predicted phases of these elements, in the same method. Most of those were relaxed by a learned potential and then loosely by DFT, which in a few left the potential's cell as it was.", "In our tests the cohesive energies of 22 transition metals missed by 0.4 eV per atom on average, and a compound carries its elements' errors in proportion.", "An organic compound can lie far above the hull and still keep, since its bonds change only over high barriers.", "The groups are judged by their atoms' distances, and leave out bonds to metals.", "A label such as Cu1 counts that element's sites, in the structure's order.", "The formation energy is relative to fcc Cu, graphite, O₂ molecules, N₂ molecules and H₂ molecules.", "Our list of phases has no other structure of this formula, so none was compared.", "r²SCAN binds monovalent Cu in oxides too weakly against divalent Cu and the metal, by about 0.1 eV for each Cu atom in our test against measurement. So it makes Cu₂O unstable against CuO and Cu, though the real one is stable.", "Without a U, the gap in r²SCAN+rVV10 of a compound with moments on an open d shell can be several times too narrow.", "r²SCAN+rVV10 can choose the wrong magnetic order, or give one to a crystal that really has none."], "caution": "Some of these results are doubtful; see the notes after them.", "values": {"formation_energy_eV_per_atom": 0.233, "energy_above_hull_meV_per_atom": 391, "cohesive_energy_eV_per_atom": 5.17, "band_gap_eV": 1.05, "gap_is_direct": true, "least_direct_gap_eV": 1.05, "density_g_per_cm3": 2.16, "volume_Å3_per_atom": 12.58, "magnetic_order": "ferromagnetic", "kind_of_order_is_decided_in_this_method": false, "net_moment_μB_per_formula_unit": 2.0, "covalent_groups_of_non_metals_per_formula_unit": {"C2N3": 4, "H2O": 1}, "dimensions_of_bonding": 3, "is_polar": false, "nearest_neighbours_Å": {"O–H": 0.97, "C–N": 1.16, "Cu–N": 1.94}, "neighbours": {"Cu1": "4 N (2 at 1.95 and 2 at 2.00 Å) and 2 O at 2.37 Å [CuN₄O₂ octahedron, uneven bonds]", "Cu2": "6 N (2 at 1.94, 2 at 1.96 and 2 at 2.54 Å)", "C1, C2, C3 and C4": "2 N at 1.16 to 1.29 Å (171 to 173° apart)", "O": "2 H at 0.97 Å (101° apart) and 2 Cu at 2.37 Å (Cu–O–Cu 135°)", "N1, N3, N4 and N6": "1 C at 1.16 to 1.17 Å and 1 Cu at 1.94 to 2.00 Å (C–N–Cu 145 to 166°)", "N2": "2 C at 1.28 and 1.29 Å (128° apart)", "N5": "2 C at 1.29 Å (125° apart) and 1 Cu at 2.54 Å", "H": "1 O at 0.97 Å, facing 1 N at 1.95 Å (O–H···N 158°)"}, "lowest_mixture_of_other_formulas": [{"formula": "N2", "space_group": "P4_2/mnm", "share_of_atoms": 0.46, "formation_energy_eV_per_atom": -0.047, "structure_is_from": "the Materials Project"}, {"formula": "C", "share_of_atoms": 0.305}, {"formula": "NH4HCO3", "space_group": "Pccn", "share_of_atoms": 0.1, "formation_energy_eV_per_atom": -0.965, "structure_is_from": "the Materials Project"}, {"formula": "Cu", "share_of_atoms": 0.08}, {"formula": "NH4CH2O2N", "space_group": "Ibam", "share_of_atoms": 0.055, "formation_energy_eV_per_atom": -0.731, "structure_is_from": "the Materials Project"}], "energy_above_that_mixture_meV_per_atom": 391}, "structure": {"cell": {"a": 21.516, "b": 6.778, "c": 8.756, "beta": 99.92}, "sites": [["Cu", "4a", 0, 0, 0], ["Cu", "4c", 0.25, 0.25, 0], ["C", "8f", 0.0602, 0.3703, 0.1703], ["C", "8f", 0.1306, 0.4531, 0.8487], ["C", "8f", 0.1342, 0.0918, 0.4602], ["C", "8f", 0.2076, 0.1512, 0.3053], ["O", "4e", 0, 0.8665, 0.25], ["N", "8f", 0.0372, 0.2452, 0.0887], ["N", "8f", 0.0784, 0.4786, 0.7552], ["N", "8f", 0.0873, 0.1058, 0.5101], ["N", "8f", 0.1741, 0.4112, 0.9421], ["N", "8f", 0.1882, 0.0641, 0.4193], ["N", "8f", 0.2313, 0.2215, 0.2083], ["H", "8f", 0.0349, 0.2252, 0.7502]], "relaxed_in": "r²SCAN+rVV10", "before_relaxation": {"source": "a measured one from the Crystallography Open Database", "space_group": "C2/c", "cell": {"a": 21.872, "b": 6.873, "c": 8.813, "beta": 100.2}, "sites": [["Cu", "4a", 0, 0, 0], ["Cu", "4c", 0.25, 0.25, 0], ["C", "8f", 0.0588, 0.3723, 0.1684], ["C", "8f", 0.1296, 0.4445, 0.8364], ["C", "8f", 0.135, 0.0872, 0.4583], ["C", "8f", 0.2061, 0.1543, 0.3054], ["O", "4e", 0, 0.8651, 0.25], ["N", "8f", 0.0367, 0.2441, 0.0936], ["N", "8f", 0.0761, 0.4721, 0.7488], ["N", "8f", 0.0872, 0.0944, 0.4978], ["N", "8f", 0.1737, 0.3979, 0.9208], ["N", "8f", 0.191, 0.0683, 0.4262], ["N", "8f", 0.2246, 0.2236, 0.2028], ["H", "8f", 0.0297, 0.22, 0.748]]}}, "measured": ["Measured at 100 K: a = 21.872 Å, b = 6.873 Å, c = 8.813 Å and β = 100.20° (Acta Crystallographica E, 2007; COD 2213528). The relaxed volume is 3.5% smaller. In the measured cell, the relaxed fractional coordinates put every atom within 0.21 Å of its measured place."], "notes_on_the_results": {"notes": ["DFT reaches this structure both by itself and after a learned potential has taken the relaxation's first steps. No distortion of lower symmetry was looked for, except any that an order of spins or orbitals brings, so the crystal may be unstable against one.", "The lowest orders that were compared lie within 1 meV per magnetic atom of each other, so in this method the crystal would order only below about 10 K, if at all, unless other pairs of spins couple more strongly.", "Through its 2 O and 4 N, Cu1 shares corners with 2 Cu (Cu–O–Cu 135°). Through its 6 N, Cu2 shares no corner. That count leaves out C.", "The magnetic order is undecided, since the lowest states are too close to rank with confidence.", "The gap depends on the order: in r²SCAN+rVV10 and on the same k-points, another state, with opposed spins and no net moment, has a gap that is 0.18 eV wider.", "The band gap is direct, at the zone-boundary point k = (0.5, 0.5, 0). Both edges of the gap belong to the minority spin. The valence bands are as high at Γ, to within 0.01 eV. The conduction bands are as low at a point near k = (0.76, 0, −0.53), to within 0.01 eV. Here k is in the reciprocal axes of the conventional cell."]}, "run_times": {"relaxation_and_ground_state": ["The learned potential PET-MAD, first guess at the structure, which DFT may not use (50 atoms): 34 s on 4 vCPUs (AMD EPYC).", "r²SCAN+rVV10 single point, 25 runs: from 10 s (50 atoms, 15 k-points, spin-polarised) to 84 s (100 atoms, 36 k-points, spin-polarised) on 16 vCPUs (AMD EPYC), summing to 11 min.", "r²SCAN+rVV10 relaxation, 2 runs (50 atoms, spin-polarised): 26 s (15 k-points, 7 steps) and 33 s (16 k-points, 8 steps) on 16 vCPUs (AMD EPYC).", "r²SCAN+rVV10 single point with band energies, 3 runs (50 atoms, 72 k-points, spin-polarised): from 51 s (bands at 29 k-points) to 57 s (bands at 51 k-points) on 16 vCPUs (AMD EPYC), summing to 2.7 min.", "Together these used 4.0 vCPU-hours."]}}